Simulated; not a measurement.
{"formula": "RhIr5Ga6", "space_group": "Cmmm", "property": "Bader charges", "method": {"name": "r²SCAN, with Bader's analysis of the density", "program": "our DFT code", "known_error": "In our tests on over 100 crystals, our DFT code's and VASP's mean charges of an element differed by 0.01 e in the median, and by about 0.3 e at most, in perchlorates, where our DFT code's match a calculation with all the electrons."}, "notes": ["Sites are numbered by element in the order of the structure's list, and are given only where an element's atoms differ by 0.05 e or more.", "A Bader charge is not an oxidation state: in a salt it's usually smaller, and in an alloy it also counts how the atoms share the space.", "Our own script averages the atoms' charges, and gives any maximum of the density on a bond between two like atoms of a non-metal or metalloid to those atoms.", "Electrons between the atoms, as in an electride, count as an atom's unless the density has a maximum there.", "The values leave out spin–orbit coupling."], "structure": {"cell": {"a": 4.278, "b": 12.832, "c": 6.035}, "sites": [["Rh", "2a", 0, 0, 0], ["Ir", "2d", 0, 0, 0.5], ["Ir", "4i", 0, 0.3333, 0], ["Ir", "4j", 0, 0.3331, 0.5], ["Ga", "4l", 0, 0.5, 0.2479], ["Ga", "8n", 0, 0.1658, 0.2487]], "relaxed_in": "r²SCAN", "starting_structure": "a calculated one from the Alexandria database"}, "values": {"mean_charges_e": {"Rh": -0.55, "Ir": -0.9, "Ga": 0.84}, "charges_of_unlike_sites_e": {"Ir1": -0.93, "Ir2": -0.93, "Ir3": -0.86}, "mean_basin_volumes_Å3": {"Rh": 15.7, "Ir": 18.1, "Ga": 9.9}}, "ground_state": {"method": "r²SCAN", "program": "our DFT code", "energy_above_hull_meV_per_atom": 7, "magnetic_order": "none"}, "run_times": {"this_property": ["Our DFT code, r²SCAN single point with Bader charges (12 atoms, 540 k-points): 52 s on 4 vCPUs (AMD EPYC)."]}}